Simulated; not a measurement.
{"formula": "CdGaAsS", "space_group": "R3m", "property": "point defect", "of": {"defect": "Ga on Cd's site"}, "method": {"name": "r²SCAN supercell at one k-point, searched from several starting structures in PBEsol, corrected for its size, and set against HSE06's band edges", "program": "VASP 6.6.1, with our DFT code for the band edges and the permittivity, and pydefect 0.10.1 for the correction"}, "notes": ["Charges from +1 to −1 were calculated, in a supercell of 48 atoms whose images lie 10.8 Å apart. There, at one mean-value k-point, away from Γ, VASP relaxed twelve defect structures with PBEsol, and then, with r²SCAN, the best at each charge that the defect held. A relaxation stops, often at its first step in the second functional, once it is predicted to gain under 4 meV more in the first or 8 meV in the second, and that gain is counted. One that runs out of steps may have up to 50 meV left. The size correction (after Kumagai and Oba) uses a static permittivity of 11.3 to 11.7 by axis.", "Only the nearest neighbours are listed, so longer bonds may be left out."], "caution": "Some of these results are doubtful; see the notes after them.", "values": {"host_band_gap_eV": 1.39, "stable_charges": [1, 0], "transition_levels": [{"charges": "+1/0", "above_valence_band_eV": 1.38, "below_conduction_band_eV": 0.01, "kind": "shallow donor"}], "formation_energy_with_fermi_level_at_valence_band_top_eV": {"+1": -0.69, "0": 0.69}, "formation_energy_with_fermi_level_in_mid_gap_eV": 0.0, "growth_for_these_energies": {"favours_the_defect": "most", "chemical_potentials_from_elements_at_0_K_eV": {"Ga": 0.0, "Cd": -0.06}, "in_equilibrium_with": ["the phases into which the crystal would decompose, in its place", "solid CdS from the Materials Project", "solid GaS from the Materials Project"]}, "opposite_growth": {"chemical_potentials_from_elements_at_0_K_eV": {"Ga": -0.8, "Cd": -0.23}, "in_equilibrium_with": ["the phases into which the crystal would decompose, in its place", "solid GaAs from the Materials Project", "solid Cd₃As₂ from the Materials Project", "solid CdAs₂ from the Materials Project"], "adds_to_formation_energy_eV": 0.63}}, "structure": {"cell": {"a": 4.05, "c": 20.212}, "sites": [["Cd", "3a", 0, 0, 0], ["Ga", "3a", 0, 0, 0.4996], ["As", "3a", 0, 0, 0.8709], ["S", "3a", 0, 0, 0.3844]], "relaxed_in": "r²SCAN", "starting_structure": "a calculated one, made by putting other elements into a structure from the Materials Project or the Crystallography Open Database and relaxing it with the learned potential PET-OMat"}, "ground_state": {"method": "r²SCAN", "program": "our DFT code", "energy_above_hull_meV_per_atom": 12, "magnetic_order": "none"}, "notes_on_the_results": {"notes": ["Aligned by the mean electrostatic potential, HSE06's valence-band top lies 0.21 eV below r²SCAN's, and its conduction-band bottom 0.20 eV above r²SCAN's, whose gap is 0.98 eV with the supercell's settings. Unless it is said below, a deep level stays put while those edges move, so its depth changes by that edge's shift.", "The level (+1/0) is shallow: no deeper state of its electron was found by a search that began in PBEsol, and a hydrogen-like model with a calculated band mass of 0.094 free-electron masses binds it by under 0.01 eV.", "At a charge of +1, it has 3 S at 2.34 Å and 1 As at 2.49 Å, where Cd had 3 S at 2.56 Å and 1 As at 2.61 Å.", "These energies put the crystal 12 meV per atom above its competing phases of other formulas, which is within the functional's error, so it is taken as level with them, which narrows the chemical potentials' range or fixes them.", "With the Fermi level at the valence-band top, the formation energy is 3.04 eV at a charge of −1. By these runs that charge is never stable, and in a larger cell the defect may not keep it.", "With the Fermi level less than 0.69 eV above the valence-band top its energy is below zero, so it would form until it had pushed the Fermi level back.", "The remaining notes are on the crystal's structure and ground state.", "At its size, the gap in r²SCAN is typically 20 to 40% too narrow, by our tests, and can be under half the real one."], "on_the_method": {"known_error": "This sort of defect wasn't checked systematically, but donors' levels deeper than 0.1 eV were 0.4 eV from measured ones on average, and anion vacancies' 0.6 eV; formation energies were 0.5 eV off for Schottky and Frenkel pairs, nearly all in halides, and a like calculation of neutral oxygen vacancies was 0.8 eV off."}}, "run_times": {"this_property": ["Our DFT code, r²SCAN single point (4 atoms, 108 k-points): 4 s on 4 vCPUs (AMD EPYC 9R45).", "Our DFT code, HSE06 single point with band energies (4 atoms, 196 k-points, bands at 2 k-points): 58 s on 16 vCPUs (Intel Xeon).", "Our DFT code, r²SCAN single point with band energies (4 atoms, 196 k-points, bands at 4 k-points): 4 s on 4 vCPUs (AMD EPYC).", "Our DFT code, r²SCAN DFPT Γ-point phonons, permittivity and Born charges with their ground state (4 atoms, 256 k-points, further k-points of its own for the field's response): 25 s on 16 vCPUs (AMD EPYC).", "pydefect, finite-size charge corrections, 15 runs: 1 to 3 s each on 4 vCPUs, summing to 30 s.", "Its runs, timed or not, include those on the perfect crystal, and any on an element, but not those behind its hull of competing phases."]}}